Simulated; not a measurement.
{"material": "amorphous SrTiO₃", "defect": "Nb in place of Ti", "method": "These results are calculated by density functional theory, in the hybrid HSE06 unless a key names another functional. The film is modelled by 6 periodic cells, with no surface, which were chosen from 8 for a low energy and a wide gap. First the learned potential PET-MAD-S 1.6 quenched them from the melt at about 60 K/ps, with springs to keep hot anions from pairing. r²SCAN then aged each by keeping whichever of over 100 local disturbances lowered it, and r²SCAN+rVV10 relaxed it to zero stress. Plain r²SCAN then relaxed its atoms once more. Each site is a random Ti atom of a cell. The film only relaxes about the defect, and isn't melted or annealed with it, so an impurity that was there during growth may be bonded otherwise. Our plane-wave PAW DFT code relaxed each charge at fixed volume and spin, first in r²SCAN (500 eV) from distorted starts and from the neighbouring charges' structures, and then in HSE06 (450 eV) from the best of those, at Γ. Spin–orbit coupling and zero-point motion are left out. Charged cells have Kumagai and Oba's correction, and vertical levels that of Gake et al., both in our own code, with the film's dielectric constants from perturbation theory in r²SCAN, at Γ in one to three of its cells.", "known_error": "In our tests, mostly on vacancies, H and main-group guests in oxides and nitrides, a site's thermodynamic level in HSE06 moved by 0.05 eV in VASP at the same structures (root mean square), by 0.2 in a cell four times as large, and by 0.2 with 60% more starts, which moved a mean of six sites by 0.1. Most hardly moved, and a few by 1 eV or more. Those starts moved HSE06's vertical levels by 0.4 eV, and formation energies in both HSE06 and r²SCAN by 0.2, apart from two sites in Si₃N₄. Where we compared them, HSE06's gaps of such cells lay from about 1.5 eV under measured ones (SiO₂ and AlN) to about 1 over (Nb₂O₅), so whether a level near an edge is in a real film's gap isn't settled.", "check_against_measurements": "In HSE06, eleven vertical levels in amorphous oxides were 0.9 eV from measured absorption, photoemission and detrapping energies (root mean square), which misses our bar of 0.6, though an absorption also has the attraction that these leave out. The error in a change was 1.2 eV, against 2.1 for predicting none. HSE06's thermodynamic levels in two silicate glasses failed against redox potentials in melts: under 80% of pairs were in order, and changes were worse than predicting none. A melt compensates each charge and these cells don't, and the errors follow the defect's charge, by about 1 eV for each unit.", "definitions": "A level is the Fermi level at which two relaxed charges are equal in energy, whatever barrier lies between them. A vertical level keeps the atoms of its first charge, and has no attraction between electron and hole. Each method's edges are its own highest filled and lowest empty levels of the same cell with nothing added. They can be tail states, and they and the film's own traps can lie on the miscoordinated atoms that a fast quench leaves. U is the level at which a charge gains an electron less that at which it loses one. It is given only at sites where every carrier is on or beside the defect, and the spin on the Nb changes in both steps with no bond between anions made or broken, so its mean needn't be the difference of the mean levels. A carrier counts as spread if under about half of it lies in a sphere of 15 atoms' volume. So small a cell can't hold a shallow, hydrogen-like state. A state with no unpaired electron is spin-restricted. Each method has its own state of each charge, which is the lowest that it found, except that one with a spread carrier has to be 0.7 eV lower to count, and one with a carrier trapped elsewhere 0.5 eV. Charges that weren't tried can be lower, as the film itself can trap further carriers. A bond is any contact within 0.45 Å of the covalent radii's sum that no third atom bridges at over 80°. Formation energies have the Fermi level at the method's own valence edge, and exchange atoms with bcc Nb and ω-Ti. They leave out what the glass itself gained, where undoing the defect shows a gain. If the Nb held all the change, its formal valence would be the charge plus 4. An atom's spin or share is that in its Voronoi cell.", "charges_tried": ["+1", "0", "−1"], "site": "1 of 6", "place_angstrom": [10.47, 10.13, 6.71], "bonds_of_the_Ti_that_was_there_in_r2scan": "O at 1.80, O at 1.86, O at 1.88, O at 2.03, O at 2.07 Å", "the_host_cells_atoms_by_number_of_bonds_in_r2scan": {"O": {"2": 1, "3": 10, "4": 48, "5": 4}, "Sr": {"5": 1, "6": 8, "7": 9, "8": 2, "9": 1}, "Ti": {"4": 3, "5": 17, "6": 1}}, "structure_before_relaxing_made_from_the_r2scan_host": {"lattice_angstrom": [[11.994, 0.197, -0.07], [0.201, 11.336, -0.005], [-0.07, -0.004, 11.372]], "positions_angstrom": {"O1": [6.09, 8.3, 1.31], "O2": [8.15, 10.13, 2.03], "O3": [11.66, 6.28, 7.57], "O4": [7.98, 3.08, 9.49], "O5": [3.28, 1.08, 1.84], "O6": [11.63, 4.36, 5.38], "O7": [2.01, 10.99, 9.02], "O8": [2.81, 3.85, 11.35], "O9": [4.29, 8.59, 3.77], "O10": [4.57, 6.21, 6.35], "O11": [7.09, 2.88, 3.78], "O12": [4.93, 10.62, 11.41], "O13": [2.31, 11.49, 6.18], "O14": [8.12, 6.04, 11.34], "O15": [1.12, 10.56, 0.79], "O16": [10.09, 4.33, 10.76], "O17": [11.24, 0.11, 7.97], "O18": [6.34, 3.1, 7.26], "O19": [0.9, 2.16, 8.48], "O20": [9.25, 8.57, 6.23], "O21": [9.56, 2.93, 4.23], "O22": [7.79, 4.93, 5.82], "O23": [4.37, 6.12, -0.12], "O24": [10.22, 0.07, 12.96], "O25": [8.97, 10.88, 7.54], "O26": [0.01, 1.77, 0.14], "O27": [7.5, 10.69, 4.61], "O28": [1.39, 10.62, 3.68], "O29": [10.06, -0.73, 5.0], "O30": [4.81, 1.34, 4.69], "O31": [5.45, 10.7, 2.8], "O32": [4.74, 3.23, 2.61], "O33": [8.25, 8.43, 8.92], "O34": [5.12, 7.76, 8.53], "O35": [9.58, 11.14, 10.25], "O36": [4.48, 2.45, 9.77], "O37": [12.39, 13.31, 2.86], "O38": [6.13, 3.93, 0.17], "O39": [0.68, 5.22, 2.01], "O40": [6.35, 1.45, 1.65], "O41": [8.4, 3.33, 1.28], "O42": [7.12, 8.16, 4.42], "O43": [5.22, 9.85, 6.03], "O44": [9.83, 8.31, 3.54], "O45": [2.27, 2.15, 4.55], "O46": [6.62, 10.97, 8.75], "O47": [-0.22, 1.33, 5.84], "O48": [4.57, 4.8, 8.81], "O49": [4.4, 1.14, 7.47], "O50": [8.0, 5.59, 8.46], "O51": [9.63, 3.23, 7.26], "O52": [2.21, 7.55, 1.83], "O53": [7.51, 9.99, 11.02], "O54": [2.61, 8.08, 7.53], "O55": [3.04, 5.38, 3.61], "O56": [10.24, 8.73, 0.45], "O57": [9.45, 5.47, 3.42], "O58": [0.33, 7.6, 9.86], "O59": [11.9, 8.99, 7.14], "O60": [0.78, 7.37, 4.32], "O61": [3.47, 3.27, 6.62], "O62": [6.75, 5.18, 2.92], "O63": [2.16, 5.92, 8.65], "Sr64": [9.96, 6.74, 9.65], "Sr65": [6.41, 1.33, 10.59], "Sr66": [4.73, 6.64, 2.34], "Sr67": [5.03, 4.28, 4.93], "Sr68": [2.3, 3.32, 2.38], "Sr69": [2.48, 8.97, 5.35], "Sr70": [6.99, 7.32, 6.85], "Sr71": [1.75, 6.1, 11.19], "Sr72": [6.67, 0.59, 6.54], "Sr73": [11.78, 9.18, 2.56], "Sr74": [-0.04, 9.91, 10.06], "Sr75": [8.47, 0.95, 3.17], "Sr76": [4.3, 10.08, 8.4], "Sr77": [3.23, 9.9, 1.84], "Sr78": [10.38, 2.11, 9.43], "Sr79": [2.38, 1.46, 10.65], "Sr80": [1.27, 4.2, 7.23], "Sr81": [10.74, 3.95, 1.96], "Sr82": [6.41, 7.42, 10.43], "Sr83": [8.27, 7.2, 2.15], "Sr84": [10.73, 6.7, 5.3], "Ti85": [4.41, 4.39, 10.7], "Ti86": [0.86, 7.32, 8.16], "Ti87": [8.32, 4.26, 11.03], "Ti88": [5.77, 9.5, 4.38], "Ti89": [11.96, 0.8, 1.38], "Ti90": [1.63, 6.36, 3.08], "Ti91": [0.91, 0.54, 7.72], "Ti92": [4.81, 1.26, 2.72], "Ti93": [3.47, 1.47, 5.9], "Ti94": [6.34, 10.05, 1.13], "Ti95": [9.3, 10.22, 0.55], "Ti96": [7.97, 4.0, 7.76], "Ti97": [8.2, 10.2, 9.12], "Ti98": [0.95, 0.9, 4.45], "Ti99": [10.62, 2.98, 5.68], "Ti100": [3.86, 6.63, 7.9], "Ti101": [8.18, 4.41, 4.14], "Ti102": [8.75, 9.27, 4.61], "Ti103": [6.5, 3.46, 2.02], "Ti104": [4.69, 3.03, 8.06], "Nb105": [10.47, 10.13, 6.71]}}, "gap_in_hse06_ev": 4.8, "gap_in_r2scan_ev": 3.48, "levels": [{"charges": "+1/0", "above_valence_edge_in_hse06_ev": 3.92, "below_conduction_edge_in_hse06_ev": 0.88, "above_valence_edge_in_r2scan_ev": 3.17}, {"charges": "0/−1", "above_valence_edge_in_hse06_ev": 4.11, "below_conduction_edge_in_hse06_ev": 0.69, "above_valence_edge_in_r2scan_ev": 3.58, "notes_on_hse06": ["Here a carrier lies mainly on the film's atoms beyond the defect's first neighbours at charge −1, in a trap that the film has anyway or that the defect made."]}], "vertical_levels": [{"from_charge": "0", "to_charge": "+1", "above_valence_edge_in_hse06_ev": 2.76, "below_conduction_edge_in_hse06_ev": 2.04}], "states_in_hse06": [{"charge": "+1", "unpaired_electrons": 0, "lowest_of_the_charges_tried_at_fermi_levels": "below 3.92 eV", "formation_energy_in_r2scan_ev": -1.34, "correction_included_in_hse06_ev": 0.19, "bonds_of_the_added_Nb": "O at 1.82, O at 1.88, O at 1.89, O at 2.02, O at 2.06 Å", "unpaired_electrons_tried_in_either_method": [0], "starts": {"HSE06": 1, "r²SCAN": 6}, "largest_force_ev_per_angstrom": 0.043}, {"charge": "0", "unpaired_electrons": 1, "carriers": "on or beside the defect", "lowest_of_the_charges_tried_at_fermi_levels": "above 3.92 eV and below 4.11 eV", "formation_energy_in_r2scan_ev": 1.83, "bonds_of_the_added_Nb": "O at 1.89, O at 1.93, O at 1.97, O at 2.09, O at 2.14 Å", "atoms_with_most_spin": [{"atom": "Nb105", "spin": 0.68}], "unpaired_electrons_tried_in_either_method": [1], "starts": {"HSE06": 2, "r²SCAN": 8}, "largest_force_ev_per_angstrom": 0.036, "relaxed_positions_of_atoms_that_moved_over_0.15_angstrom": {"O29": [9.97, -0.76, 4.83], "Sr73": [11.68, 9.28, 2.7]}}, {"charge": "−1", "unpaired_electrons": 2, "carriers": "some trapped elsewhere in the film", "lowest_of_the_charges_tried_at_fermi_levels": "above 4.11 eV", "formation_energy_in_r2scan_ev": 5.4, "correction_included_in_hse06_ev": 0.03, "bonds_of_the_added_Nb": "O at 1.89, O at 1.94, O at 1.97, O at 2.07, O at 2.15 Å", "atoms_with_most_spin": [{"atom": "Ti98", "spin": 0.8, "from_the_added_atom_angstrom": 4.1, "bonds": "O at 1.84, O at 1.93, O at 1.98, O at 2.06, O at 2.19 Å"}, {"atom": "Nb105", "spin": 0.69}], "other_minima": [{"uncorrected_energy_over_this_in_hse06_ev": 0.52, "unpaired_electrons": 0, "carriers": "on or beside the defect"}], "unpaired_electrons_tried_in_either_method": [0, 2], "starts": {"HSE06": 2, "r²SCAN": 12}, "largest_force_ev_per_angstrom": 0.039, "relaxed_positions_of_atoms_that_moved_over_0.15_angstrom": {"O29": [9.98, -0.74, 4.85], "O45": [2.2, 2.34, 4.71], "Sr73": [11.72, 9.28, 2.68]}}]}